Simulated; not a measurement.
{"title": "GeCl₂(g) → GeCl₂*, at neighbouring atoms of two dimers in one row (bare Ge and bare Ge) on Ge(001)-2×1", "sort": "addition to dangling bonds", "process": "epitaxy on Ge from the vapour, or its doping, pretreatment or contamination", "equation": "GeCl₂(g) → GeCl₂*", "surface": "Ge(001)-2×1: rows of dimers, eight to a cell. It is clean. The site is neighbouring atoms of two dimers in one row (Ge and Ge), which are bare. In the equation, * marks a group on the surface.", "molecules": ["dichlorogermylene"], "series": [{"series": "addition to dangling bonds, as the reaction changes (crystal: Ge; face: (001)-2×1; cover of the other sites: none; at neighbouring atoms of two dimers in one row (bare Ge and bare Ge))", "what_changes": "the reaction", "here": "GeCl₂(g) → GeCl₂*"}, {"series": "addition to dangling bonds, as the crystal changes (reaction: GeCl₂(g) → GeCl₂*; face: (001)-2×1; cover of the other sites: none; site: neighbouring atoms of two dimers in one row)", "what_changes": "the crystal", "here": "Ge, at neighbouring atoms of two dimers in one row (bare Ge and bare Ge)"}, {"series": "addition to dangling bonds, as the site changes (reaction: GeCl₂(g) → GeCl₂*; crystal: Ge; face: (001)-2×1; cover of the other sites: none)", "what_changes": "the site", "here": "at neighbouring atoms of two dimers in one row (bare Ge and bare Ge)"}], "method": {"slab": "The slab has 7 atomic layers, and was built at the bulk's r²SCAN+rVV10 lattice constants. Its lowest two layers are held, as is the underside's ending of H. The top's reconstruction and cover were chosen, and weren't tested against others. For this record DFT relaxed all but the 64 held atoms of the slab's 144 (Ge₁₁₂H₃₂), in a periodic cell of 16.00 by 16.00 Å at 90° (2.56 nm²) that is 27.5 Å high.", "dft": "Plane-wave PAW DFT in our DFT code, with a cutoff of 510 eV (around which the plane waves fade out), the single k-point (0.25, 0.25), Gaussian smearing of 0.02 eV and a dipole correction. Each gas is one molecule in a box, at the same cutoff. Structures were converged on r²SCAN+rVV10's own forces, to 0.03 eV/Å unless a doubt says otherwise, by our optimiser, in which a learned potential only chooses the next point. Each energy is then a single point with a search for lower electronic states, magnetic ones included. The values in HSE06-D3(BJ), rev-vdW-DF2 and RPBE are such single points on r²SCAN+rVV10's structures, and not those methods' own minima or saddles. RPBE has no dispersion term, so can put a state that dispersion binds, as it does a large adsorbed molecule, far too high.", "search": "Paths were searched with the potential PET-MAD (PET-MAD-S 1.6, learned from r²SCAN without spin), with D3(BJ) added. From 1 choice of reacting atoms it relaxed 80 poses with the bonds half made, tried to climb from 1 of them to saddles, and drove the bonds from 10 other starts, and found 5 paths, repeats included. One of the lowest paths was then tried in DFT. A lower path, or another reaction altogether, may exist. Any barrier between the gas and the path's start wasn't searched for in DFT.", "zero_point_terms": "They are harmonic, from the vibrations of 10 atoms at and around the reacting bonds, with all the others held. Each is for r²SCAN+rVV10's own states, and needn't suit a method whose value is between others."}, "known_errors": ["This sort of step missed our check against measurements. Against the measured activation energy of acetylene's sticking on Si(001), with zero-point terms added and the lowest of our mechanisms, r²SCAN+rVV10 was 0.50 eV too low (311% of its size). On the same structures the error was 0.48 eV (302%) in HSE06-D3(BJ), 0.41 eV (255%) in rev-vdW-DF2, 0.01 eV (6%) in RPBE. An apparent activation energy of sticking is only a rough measure of the saddle's energy from the gas.", "In 94 random steps of this kind, a second search with two to four times the tries found a path more than 0.1 eV lower, or one with no barrier, in 6, where barriers averaged 1.0 eV. Six slower ones hadn't ended, and neither search can find a mechanism that wasn't among its routes.", "On our structures, mostly of non-metals, VASP's single points repeated 133 of r²SCAN+rVV10's barriers to 0.008 eV on average (1% of their mean size), and 159 reaction energies to 0.012 eV (1%). A finer k-mesh moved such values by under 0.01 eV on average (under 1%), and by 0.17 eV at most.", "Energies are electronic ones, extrapolated to no smearing, with no zero-point, thermal or entropy terms and no spin–orbit coupling. They hold for this slab and coverage, and the slab's size wasn't varied for this case."], "reacting_bonds": {"site_and_mechanism": "the Ge atom bridges the two sites", "bonds_to_form": ["Ge145–Ge11", "Ge145–Ge15"]}, "outcome": "No barrier was found along this path. DFT followed it downhill to the reacted state. It starts 0.25 eV below the reactants apart, with the gas's nearest atom 3.9 Å from one of the surface's. The gas can also stay whole, as the adsorbed complex, and the barrier from that is unknown.", "values": [{"quantity": "barrier from the path's start to its end", "definition": "No saddle was found, in r²SCAN+rVV10. The other methods didn't test that.", "eV": {"r²SCAN+rVV10": 0.0}}, {"quantity": "adsorption energy, with a bond of the step's already formed", "definition": "The energy of the adsorbed complex less that of the reactants apart. In that state Ge11–Ge145 formed already, so the step has begun. Only places near the reacting sites were searched.", "eV": {"r²SCAN+rVV10": -0.98, "HSE06-D3(BJ)": -1.07, "rev-vdW-DF2": -0.8, "RPBE": -0.03}, "agreement": "The slab's 3 methods with dispersion agree on the sign, and span 0.27 eV, or 28% of r²SCAN+rVV10's value.", "zero_point_term_to_add_eV": {"r²SCAN+rVV10": 0.02}}, {"quantity": "reaction energy", "definition": "The energy of the path's end less that of the reactants apart. It's negative where the step releases energy. The product is the minimum in which this path ends, and may not be the lowest.", "eV": {"r²SCAN+rVV10": -1.61, "HSE06-D3(BJ)": -1.66, "rev-vdW-DF2": -1.26, "RPBE": -0.66}, "agreement": "The slab's 3 methods with dispersion agree on the sign, and span 0.40 eV, or 25% of r²SCAN+rVV10's value. RPBE, without dispersion, has the same sign as r²SCAN+rVV10.", "zero_point_term_to_add_eV": {"r²SCAN+rVV10": 0.04}}], "states": {"about": "All of these are r²SCAN+rVV10's, unless a key names another method. An atom's number is its place in the cell, and a bonded neighbour is any atom within about 1.3 times the sum of the covalent radii, which at a saddle can be a mere contact. Energies count from the surface before the step, with any arriving gas far away. Bader's charges are left out where their basins were doubtful, and on a slab with covalent bonds between like atoms, where their signs can mislead. Löwdin's are on another scale, and are too positive by the electrons that their orbitals miss, as their mean shows. A slab's gap and edges are those of the whole thin slab at its k-points, surface states and underside included, so they aren't the material's own. Those points omit Γ, so they can overstate even the slab's gap, and serve only to compare states. Where a molecule has no bound empty level, its LUMO is a state of its box. The dipole is the whole cell's, and is positive where its positive end is on top.", "in_order": [{"state": "the surface before the step", "is": "a minimum", "bonded_neighbours_Å": {"Ge11": "Ge27 2.44, Ge23 2.44, Ge12 2.53", "Ge15": "Ge27 2.53, Ge16 2.53, Ge31 2.53"}, "loewdin_charges_e": {"Ge11": 0.2, "Ge15": -0.09, "mean of all atoms": 0.03}, "gap_eV": {"r²SCAN+rVV10": 0.72, "HSE06-D3(BJ)": 1.07}, "band_edges_from_the_vacuum_eV": {"r²SCAN+rVV10": {"highest_filled": -5.14, "lowest_empty": -4.41}, "HSE06-D3(BJ)": {"highest_filled": -5.23, "lowest_empty": -4.15}}, "dipole_e_Å": -0.1}, {"state": "the arriving gas", "is": "a molecule of GeCl₂", "bonded_neighbours_Å": {"Ge145": "Cl146 2.18, Cl147 2.18"}, "loewdin_charges_e": {"Ge145": 0.61, "mean of all atoms": 0.05}, "homo_lumo_gap_eV": {"r²SCAN+rVV10": 3.62, "HSE06-D3(BJ)": 4.37}}, {"state": "the adsorbed complex", "is": "a minimum off the path, the lowest that was found with the gas whole, which may lie at another site", "energy_eV": -0.98, "lengths_Å": {"Ge145–Ge11": 2.52, "Ge145–Ge23": 3.71}, "bonded_neighbours_Å": {"Ge11": "Ge27 2.48, Ge23 2.48, Ge145 2.52, Ge12 2.57", "Ge23": "Ge39 2.48, Ge38 2.48, Ge11 2.48, Ge7 2.51", "Ge145": "Cl146 2.18, Cl147 2.18, Ge11 2.52"}, "loewdin_charges_e": {"Ge11": 0.03, "Ge23": 0.03, "Ge145": 0.6, "mean of all atoms": 0.03}, "gap_eV": {"r²SCAN+rVV10": 0.66, "HSE06-D3(BJ)": 0.94}, "dipole_e_Å": -0.15}, {"state": "the path's start", "is": "no minimum, but the point from which DFT's free relaxation began, as the potential's search placed it", "energy_eV": -0.25, "lengths_Å": {"Ge145–Ge11": 4.57, "Ge145–Ge15": 3.86}}, {"state": "the path's end", "is": "a minimum", "energy_eV": -1.61, "lengths_Å": {"Ge145–Ge11": 2.57, "Ge145–Ge15": 2.56}, "bonded_neighbours_Å": {"Ge11": "Ge27 2.45, Ge23 2.54, Ge145 2.57, Ge12 2.59", "Ge15": "Ge27 2.46, Ge16 2.49, Ge31 2.51, Ge145 2.56", "Ge145": "Cl146 2.18, Cl147 2.20, Ge15 2.56, Ge11 2.57"}, "loewdin_charges_e": {"Ge11": 0.01, "Ge15": -0.02, "Ge145": 0.56, "mean of all atoms": 0.03}, "gap_eV": {"r²SCAN+rVV10": 0.76, "HSE06-D3(BJ)": 1.11}, "dipole_e_Å": -0.53}]}, "structures": {"about": "Positions in Å of the reacting groups and the atoms that hold them, with the vacuum along +z. The slab is periodic in its plane, so two bonded atoms may be printed a cell apart. The minima and saddles are r²SCAN+rVV10's.", "the path's start": "Ge11 8.99 7.98 14.94; Ge12 11.39 8.00 15.76; Ge15 8.64 11.97 15.77; Ge16 11.04 11.99 14.94; Ge23 8.09 5.86 14.14; Ge27 8.09 10.11 14.15; Ge31 8.08 13.86 14.16; Ge145 8.70 9.95 19.06; Cl146 10.28 10.64 20.42; Cl147 6.96 10.25 20.36", "the path's end": "Ge11 8.87 8.17 15.28; Ge12 11.41 8.06 15.78; Ge15 8.73 11.82 15.31; Ge16 11.18 11.96 14.86; Ge23 8.08 5.99 14.26; Ge27 8.14 9.98 13.79; Ge31 8.03 13.96 14.18; Ge145 8.18 9.97 16.98; Cl146 8.97 10.10 19.01; Cl147 6.00 10.16 17.21"}, "run_times": ["relaxations with the learned potential PET-MAD and D3(BJ) (144 atoms): 27 s on 8 vCPUs (AMD EPYC).", "r²SCAN+rVV10 relaxation in our DFT code, with the learned potential PET-MAD choosing the steps, 7 runs (144 to 149 atoms): 70 to 828 s each on 16 vCPUs (AMD EPYC, Intel Xeon).", "r²SCAN+rVV10 single point in our DFT code, with a search for lower electronic states, 7 runs (144 to 147 atoms): 153 to 875 s each on 16 vCPUs (AMD EPYC, Intel Xeon, Intel Xeon 6975P-C).", "search for the step's paths with the learned potential PET-MAD and D3(BJ) (147 atoms): 1,914 s on 16 vCPUs (AMD EPYC).", "r²SCAN+rVV10 relaxation of a molecule in our DFT code, with the learned potential PET-MAD choosing the steps (3 atoms): 22 s on 8 vCPUs (Intel Xeon).", "r²SCAN+rVV10 single point of a molecule in our DFT code, with a search for lower electronic states (3 atoms): 21 s on 8 vCPUs (AMD EPYC).", "r²SCAN+rVV10 search for saddles and their ends in our DFT code, with the learned potential PET-MAD choosing the steps (147 atoms): 1,295 s on 16 vCPUs (Intel Xeon).", "rev-vdW-DF2 single point of a molecule in our DFT code, with a search for lower electronic states (3 atoms): 19 s on 8 vCPUs (AMD EPYC).", "RPBE single point of a molecule in our DFT code, with a search for lower electronic states (3 atoms): 12 s on 8 vCPUs (AMD EPYC).", "HSE06-D3(BJ) single point of a molecule in our DFT code, with a search for lower electronic states (3 atoms): 21 s on 8 vCPUs (AMD EPYC).", "rev-vdW-DF2 single point in our DFT code, with a search for lower electronic states (144 atoms): 159 s on 16 vCPUs (AMD EPYC).", "RPBE single point in our DFT code, with a search for lower electronic states (144 atoms): 130 s on 16 vCPUs (AMD EPYC).", "HSE06-D3(BJ) single point in our DFT code, with a search for lower electronic states (144 atoms): 44 s on one H200.", "rev-vdW-DF2 single points on 2 structures in our DFT code, with a search for lower electronic states (147 atoms): 412 s on 16 vCPUs (AMD EPYC).", "RPBE single points on 2 structures in our DFT code, with a search for lower electronic states (147 atoms): 563 s on 16 vCPUs (Intel Xeon).", "a run of our DFT code that needed more memory (147 atoms): 1,347 s on 16 vCPUs (AMD EPYC 9755).", "HSE06-D3(BJ) single points on 2 structures in our DFT code, with a search for lower electronic states (147 atoms): 82 s on one H100.", "r²SCAN+rVV10 force constants by finite differences in our DFT code, 3 runs (144 to 147 atoms): 954 to 3,413 s each on 16 vCPUs (AMD EPYC, Intel Xeon).", "r²SCAN+rVV10 force constants by finite differences in our DFT code (3 atoms): 50 s on 8 vCPUs (AMD EPYC)."]}